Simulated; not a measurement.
{"formula": "NaAlSi2O6", "space_group": "C2/c", "property": "Seebeck coefficient against doping and temperature", "of": {"carriers": "electrons"}, "method": {"name": "Boltzmann equation at a constant relaxation time, on HSE06's bands with spin–orbit coupling, as our own script fitted them to its levels and r²SCAN's", "program": "The DFT code and BoltzTraP2 26.3.1", "known_error": "In our only tests with gaps over 1 eV in r²SCAN, on three oxides and TiCoSb, whose gaps reach 2.2 eV, it fell short of all 14 measured coefficients, typically by a third."}, "notes": ["BoltzTraP2 interpolated the bands from 156 k-points that symmetry leaves distinct, and misses further points near the edges by about 1 meV.", "Each mass is that of one parabolic band with as many electrons and the same conductivity or Seebeck coefficient.", "The values without an axis are for grains of all orientations side by side. In so low a symmetry the axes are the conductivity's principal ones, which are found anew at each doping and temperature.", "While one sign of carrier conducts, the coefficient depends on how the relaxation time changes with energy, and not on its length. The second set of values has scattering in proportion to the density of states, which in doped crystals missed measurements by more, nearly always falling short, and sometimes had the wrong sign.", "The highest power factor is sought among the dopings of 10¹⁷ to 10²¹ per cm³ that give the coefficient the carriers' own sign, and leave the Fermi level within 0.5 eV of the gap.", "Doping only moves the Fermi level in the static crystal's bands, which is crude at 10²¹ per cm³. Phonon drag and polarons are left out, and whether the crystal can be so doped or so heated isn't calculated.", "The remaining notes are on the crystal's structure and ground state.", "The gap in r²SCAN is typically 20 to 30% too narrow, by our tests."], "caution": "Some of these results are doubtful; see the notes after them.", "structure": {"cell": {"a": 9.431, "b": 8.562, "c": 5.228, "beta": 107.63}, "sites": [["Na", "4e", 0, 0.1995, 0.25], ["Al", "4e", 0, 0.5936, 0.25], ["Si", "8f", 0.2093, 0.0936, 0.7716], ["O", "8f", 0.1092, 0.4237, 0.1284], ["O", "8f", 0.1385, 0.2635, 0.7055], ["O", "8f", 0.1463, 0.0075, 0.9935]], "relaxed_in": "r²SCAN", "starting_structure": "a measured one from the Crystallography Open Database"}, "values": {"net_doping_per_cm3": [1e+18, 1e+19, 1e+20, 1e+21], "seebeck_coefficient_microvolt_per_K": {"300 K": [-386, -197, -60, null], "600 K": [-476, -281, -111, null], "900 K": [-529, -333, -151, null]}, "seebeck_coefficient_with_scattering_by_density_of_states_microvolt_per_K": {"300 K": [-338, -156, -39, null], "600 K": [-428, -236, -78, null], "900 K": [-480, -285, -111, null]}, "seebeck_coefficient_by_axis_microvolt_per_K": {"best conducting": {"300 K": [-386, -197, -60, null], "600 K": [-476, -281, -112, null], "900 K": [-529, -333, -152, null]}, "second": {"300 K": [-386, -197, -60, null], "600 K": [-476, -281, -111, null], "900 K": [-529, -333, -152, null]}, "third": {"300 K": [-386, -197, -60, null], "600 K": [-476, -281, -111, null], "900 K": [-529, -332, -151, null]}}, "conductivity_over_relaxation_time_1e18_per_ohm_m_s": {"300 K": [0.064, 0.64, 6.2, null], "600 K": [0.063, 0.63, 6.1, null], "900 K": [0.062, 0.61, 6.0, null]}, "conductivity_over_relaxation_time_by_axis_1e18_per_ohm_m_s": {"best conducting": {"300 K": [0.064, 0.64, 6.2, null], "600 K": [0.063, 0.63, 6.1, null], "900 K": [0.062, 0.62, 6.0, null]}, "second": {"300 K": [0.064, 0.64, 6.2, null], "600 K": [0.063, 0.63, 6.1, null], "900 K": [0.062, 0.61, 6.0, null]}, "third": {"300 K": [0.064, 0.64, 6.1, null], "600 K": [0.063, 0.62, 6.1, null], "900 K": [0.061, 0.61, 6.0, null]}}, "fermi_level_above_the_conduction_band_bottom_eV": {"300 K": [-0.05, 0.02, 0.17, null], "600 K": [-0.16, -0.03, 0.16, null], "900 K": [-0.28, -0.1, 0.14, null]}, "conductivity_mass_in_electron_masses": {"300 K": [0.44, 0.44, 0.46, null], "600 K": [0.45, 0.45, 0.46, null], "900 K": [0.46, 0.46, 0.47, null]}, "seebeck_mass_in_electron_masses": {"300 K": [0.43, 0.43, 0.44, null], "600 K": [0.44, 0.44, 0.44, null], "900 K": [0.44, 0.44, 0.44, null]}, "highest_power_factor_over_relaxation_time_1e10_W_per_m_K2_s": {"300 K": 2.7, "600 K": 7.7, "900 K": 14}, "doping_at_that_power_factor_per_cm3": {"300 K": 3e+19, "600 K": 7e+19, "900 K": 1e+20}, "seebeck_coefficient_at_that_power_factor_microvolt_per_K": {"300 K": -129, "600 K": -133, "900 K": -134}, "gap_of_these_bands_eV": 7.43}, "ground_state": {"method": "r²SCAN", "program": "dft", "energy_above_hull_meV_per_atom": 0, "magnetic_order": "none"}, "notes_on_the_results": {"notes": ["The bands are r²SCAN's, corrected by a fit to HSE06's own levels at 40 k-points. Near the edges the fit misses a point that is left out of it by about 2 meV, on average.", "The bands have a gap of 7.43 eV, against a gap of 6.35 eV in r²SCAN with spin–orbit coupling.", "Within 0.3 eV of their bottom, the conduction bands have minima at Γ (one valley).", "A null Seebeck coefficient at one doping is where the Fermi level would lie over 0.5 eV beyond the gap, which wasn't calculated.", "The remaining notes are on the crystal's structure and ground state.", "Learned potentials relaxed some other structures of this formula and put them higher, and DFT didn't calculate them, so one may still be lower."]}, "run_times": {"this_property": ["r²SCAN+SOC single point with band energies, 4 runs (20 atoms, 48 k-points): from 10 s (bands at 8 k-points) to 30 s (bands at 78 k-points) on 16 vCPUs (AMD EPYC), summing to 85 s.", "Gaussian-process model of a hybrid's correction to the bands, 3 runs: 1 to 2 s each on 4 vCPUs (AMD EPYC), summing to 5 s.", "HSE06+SOC single point with band energies, 2 runs (20 atoms, 18 k-points, light settings): 68 s (bands at 14 k-points) and 1.7 min (bands at 18 k-points) on 16 vCPUs (AMD EPYC).", "BoltzTraP2, band interpolation and Boltzmann transport (20 atoms, 11 bands, 156 irreducible k-points): 7 s on 4 vCPUs (AMD EPYC).", "BoltzTraP2, band interpolation and search for valleys (20 atoms, 11 bands, 156 irreducible k-points): 3 s on 4 vCPUs (AMD EPYC).", "Together these used 69 vCPU-minutes."]}}